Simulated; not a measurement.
{"formula": "Na3TlBi2Se6", "space_group": "C2/m", "property": "electric field gradients and quadrupole couplings", "method": {"name": "r²SCAN+rVV10", "program": "dft", "known_error": "In our tests on 74 crystals, 83 quadrupole couplings of various elements lay typically 10% from the measured ones, and within 25% four times in five, though small ones can be far off."}, "notes": ["The gradients are for atoms at rest. Vzz is the tensor's principal value of largest size. A coupling is the size of eQVzz/h, for the isotope's tabulated quadrupole moment Q (Stone, IAEA, INDC(NDS)-0833, 2021, and for Bi arXiv:2503.19488). A site's number counts its element's sites in the structure's order. The gradients are calculated with harder PAW data than usual, which can change the gradients at elements other than Bi by about a tenth.", "Spin–orbit coupling is left out, which can move the gradients at and beside Tl and Bi. In our tests it moved some heavy elements' by next to nothing, and Bi's in Bi₂Se₃ by over half.", "The remaining notes are on the crystal's structure and ground state.", "Without spin–orbit coupling, a narrow gap in r²SCAN+rVV10 of a compound of Sb, Te, Hg or Tl can be too wide as well as too narrow."], "values": {"sites": {"Na1": {"Vzz_1e21_V_per_m2": 0.22, "asymmetry": 0.74, "isotope": "23Na", "quadrupole_coupling_size_MHz": 0.557, "highest_NQR_line_MHz": 0.303}, "Na2": {"Vzz_1e21_V_per_m2": -0.151, "asymmetry": 0.36, "isotope": "23Na", "quadrupole_coupling_size_MHz": 0.379, "highest_NQR_line_MHz": 0.193}, "Tl": {"Vzz_1e21_V_per_m2": -1.34, "asymmetry": 0.42}, "Bi": {"Vzz_1e21_V_per_m2": 2.49, "asymmetry": 0.09, "Vzz_axis": "at 55° to its shortest bond (to Se)", "isotope": "209Bi", "quadrupole_coupling_size_MHz": 25.4, "highest_NQR_line_MHz": 4.23}, "Se1": {"Vzz_1e21_V_per_m2": 4.01, "asymmetry": 0.19}, "Se2": {"Vzz_1e21_V_per_m2": 2.98, "asymmetry": 0.23}}}, "structure": {"cell": {"a": 7.163, "b": 12.414, "c": 7.388, "beta": 108.81}, "sites": [["Na", "2a", 0, 0, 0], ["Na", "4g", 0, 0.3315, 0], ["Tl", "2d", 0, 0.5, 0.5], ["Bi", "4h", 0, 0.1666, 0.5], ["Se", "4i", 0.2539, 0, 0.7386], ["Se", "8j", 0.2431, 0.3368, 0.7396]], "relaxed_in": "r²SCAN+rVV10", "starting_structure": "a calculated one from the Alexandria database"}, "ground_state": {"method": "r²SCAN+rVV10", "program": "dft", "energy_above_hull_meV_per_atom": 11, "magnetic_order": "none"}, "notes_on_the_results": {"notes": ["By Löwdin's projections, Bi's p orbital along the axis of Vzz holds 0.75 electrons, and the two across it 0.75 each on average. These counts move charge from anions to cations, so they compare only between sites with like neighbours, and to about 0.03 electron. In our tests an imbalance of under 0.2 electron followed the gradient poorly."]}, "run_times": {"this_property": ["r²SCAN+rVV10 single point with electric field gradients (12 atoms, 135 k-points, 800 eV cutoff): 28 s on 16 vCPUs (Intel Xeon).", "r²SCAN+rVV10 single point (12 atoms, 135 k-points): 40 s on 16 vCPUs (Intel Xeon).", "Together these used 18 vCPU-minutes."]}}